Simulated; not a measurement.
{"formula": "MgMnIr4Ga2", "space_group": "P4/mmm", "property": "orbital make-up of the electronic states", "method": {"name": "r²SCAN, with Löwdin's projections of the states", "program": "our DFT code", "known_error": "In our tests on 61 crystals, our DFT code and VASP agreed within 0.05 eV on a centre and 1 point on a share nine times in ten, but another choice of orbitals often changes a share by 10 to 60% of itself, and typically moves a centre by 0.1 eV, or by 0.3 for an early metal's d and 0.7 for a metal's p."}, "notes": ["Our DFT code projects the states on free atoms' orbitals, made orthogonal by Löwdin's method, and our own script averages over energy, so counts and shares are approximate.", "A shell's centre is the mean energy of the middle 80% of its filled states, over all its element's atoms, and its marks are the means around their 10% and 90% points. Its count includes its share of the bonds, so a formally empty shell has one too.", "Energies are from the Fermi level, and states are counted down to −12 eV, or −17 for Ga 4s and Ga 4p. A shell may have gaps between its marks, so its centre is a mean and needn't be a level. Weight in a distant band can pull a mark far out, and the centre too.", "Densities of states are of both spins, and are converged to about 5%, except beside narrow peaks and in dips. Those at the Fermi level are averaged over about 0.1 eV, so beside a steep edge they take in its tail.", "The rest of the states lies in shells that aren't named, such as most elements' outer s, or in no orbital, as between the atoms. Most metals' empty p shells aren't projected on, so their neighbours' counts and shares take in part of that weight.", "These states are calculated without spin–orbit coupling, which would split Ir 5d.", "The remaining notes are on the crystal's structure and ground state.", "r²SCAN can give a metal moments that are too large, or that the real one lacks, and can choose the wrong order."], "structure": {"cell": {"a": 4.285, "c": 6.06}, "sites": [["Mg", "1a", 0, 0, 0], ["Mn", "1d", 0.5, 0.5, 0.5], ["Ir", "4i", 0, 0.5, 0.255], ["Ga", "1b", 0, 0, 0.5], ["Ga", "1c", 0.5, 0.5, 0]], "relaxed_in": "r²SCAN", "starting_structure": "a calculated one from the Open Quantum Materials Database"}, "values": {"filled_shells": {"Mn 3d": {"electrons_per_atom": 5.5, "centre_eV": -3.06, "lower_mark_eV": -5.3, "upper_mark_eV": -1.2}, "Ir 5d": {"electrons_per_atom": 8.2, "centre_eV": -3.08, "lower_mark_eV": -5.5, "upper_mark_eV": -1.2}, "Ga 4s": {"electrons_per_atom": 1.2, "centre_eV": -7.96, "lower_mark_eV": -9.9, "upper_mark_eV": -2.9}, "Ga 4p": {"electrons_per_atom": 2.5, "centre_eV": -4.58, "lower_mark_eV": -7.2, "upper_mark_eV": -1.5}}, "states_at_the_fermi_level_per_eV_per_atom": 0.37, "mean_states_per_eV_per_atom_in_ranges_from_the_fermi_level": {"−1.5 to 0 eV": 0.53, "−0.3 to 0 eV": 0.35, "0 to 0.3 eV": 0.31, "0 to 1.5 eV": 0.39}, "shares_at_the_fermi_level_percent": {"Ir 5d": 67, "Mn 3d": 17, "Ga 4p": 7, "Ga 4s": 1, "the rest": 7}, "states_at_the_fermi_level_per_eV_per_atom_of_its_element": {"Mn 3d": 0.51, "Ir 5d": 0.5, "Ga 4s": 0.016, "Ga 4p": 0.11}}, "ground_state": {"method": "r²SCAN", "program": "our DFT code", "energy_above_hull_meV_per_atom": 0, "magnetic_order": "antiferromagnetic"}, "notes_on_the_results": {"notes": ["Within 1.5 eV of the Fermi level the density of states, per eV and atom and averaged over about 0.1 eV, is highest (1.05) at the lower end of that range. Within 1.5 eV of the Fermi level it is lowest (0.17) at +0.75 eV."]}, "run_times": {"this_property": ["Our DFT code, r²SCAN single point with density of states (16 atoms, 200 k-points, 1,500-point k-mesh for the density of states, spin-polarised): 59 s on 16 vCPUs (AMD EPYC)."]}}